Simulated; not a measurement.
{"formula": "La2Mo2O7", "space_group": "Pnnm", "property": "dielectric response", "method": {"name": "r²SCAN+U (U = 2.7 eV on Mo) finite displacements for the vibrations and the Born charges, by forces and Berry phases, and HSE06 perturbation theory for the electronic permittivity, at 0 K, in its magnetic order and averaged over that order's domains", "program": "dft", "known_error": "In our tests of this method on magnetic insulators in which HSE06 gave a value, most of them with a U, the electronic permittivity was typically 5% from the measured one (12 crystals, whose mean errors reached 10%), and the static one typically 7% (15, many measured at room temperature, whose mean errors reached 21%), but no tested crystal had a moment on a 4d or 5d metal."}, "notes": ["The indices and the reflectance, at normal incidence, hold well below the gap and above the vibrations, and the polarisability is by Clausius and Mossotti's relation. A single permittivity is a mean over directions, and the single index and the reflectance follow from the mean electronic permittivity. The principal indices are listed lowest first, and the birefringence is their spread.", "Tensors have x along a and y in the plane of a and b, and a Born tensor is that of the atom at its site's listed position, with a row for each direction of the field. An element's sites are numbered in the structure's order.", "The listed frequencies are harmonic, at Γ and transverse, with each degenerate set given once. Stability away from Γ wasn't calculated.", "The remaining notes are on the crystal's structure and ground state.", "A real form can lie above another if it is made at high pressure or temperature. DFT can also misrank two forms, as r²SCAN puts rutile above anatase, and hcp Co above bcc.", "The gap in r²SCAN+U may be too narrow, but a U on Mo or W can also open a gap in a crystal that is really a metal.", "r²SCAN+U can choose the wrong magnetic order, or give one to a crystal that really has none."], "caution": "Some of these results are doubtful; see the notes after them.", "values": {"static_permittivity": 31.3, "electronic_permittivity": 5.99, "ionic_permittivity": 25.3, "refractive_index": 2.45, "principal_refractive_indices": [2.207, 2.552, 2.566], "birefringence": 0.36, "reflectance_below_the_gap": 0.176, "electronic_polarisability_Å3_per_formula_unit": 22.0, "static_permittivity_tensor": [[26.5, 0, 0], [0, 26.2, 0], [0, 0, 41.2]], "electronic_permittivity_tensor": [[6.59, 0, 0], [0, 4.87, 0], [0, 0, 6.51]], "born_charges_e": [{"site": "La", "mean": 4.45, "tensor": [[4.55, 0.02, 0], [0.61, 4.68, 0], [0, 0, 4.12]]}, {"site": "Mo", "mean": 5.17, "tensor": [[5.74, 0.64, 0], [0.26, 3.19, 0], [0, 0, 6.58]]}, {"site": "O1", "mean": -3.28, "tensor": [[-5.86, -1.45, 0], [-0.34, -1.61, 0], [0, 0, -2.37]]}, {"site": "O2", "mean": -2.79, "tensor": [[-2.7, 0.07, 0], [-0.19, -3.57, 0], [0, 0, -2.09]]}, {"site": "O3", "mean": -2.99, "tensor": [[-1.89, 0.23, 0], [-0.03, -1.33, 0], [0, 0, -5.76]]}, {"site": "O4", "mean": -2.2, "tensor": [[-2.77, -0.66, 0], [-0.9, -2.16, 0], [0, 0, -1.68]]}], "infrared_active_frequencies_cm-1": [51, 96, 109, 126, 135, 155, 168, 226, 227, 233, 271, 271, 275, 305, 325, 331, 370, 375, 403, 444, 488, 493, 592, 594, 643, 720, 720], "permittivity_that_each_adds": [2.23, 0.01, 4.63, 1.94, 3.0, 0.64, 0.49, 0.06, 3.55, 0.05, 2.18, 2.48, 0.04, 0.04, 0.06, 0.05, 0.36, 1.1, 0.1, 0.0, 0.07, 0.87, 0.87, 0.02, 0.26, 0.0, 0.23], "other_optical_frequencies_cm-1": [63, 68, 76, 86, 111, 112, 113, 120, 123, 143, 176, 190, 224, 226, 241, 246, 263, 272, 291, 310, 315, 319, 324, 352, 359, 385, 397, 403, 455, 495, 559, 559, 588, 592, 608, 619], "highest_polar_longitudinal_frequency_cm-1": 801}, "structure": {"cell": {"a": 6.041, "b": 12.413, "c": 3.929}, "sites": [["La", "4g", 0.3974, 0.3445, 0], ["Mo", "4g", 0.3111, 0.0534, 0], ["O", "2a", 0, 0, 0], ["O", "4g", 0.1461, 0.201, 0], ["O", "4g", 0.2295, 0.5437, 0], ["O", "4g", 0.3882, 0.8839, 0]], "relaxed_in": "r²SCAN+U (U = 2.7 eV on Mo)", "starting_structure": "a measured one from the Crystallography Open Database"}, "ground_state": {"method": "r²SCAN+U", "program": "dft", "energy_above_hull_meV_per_atom": 67, "magnetic_order": "antiferromagnetic"}, "notes_on_the_results": {"notes": ["Perturbation theory here doesn't take r²SCAN with spin, so the electronic permittivity is HSE06's, on the same structure. The field's k-mesh was a little too coarse. So HSE06's response is corrected by half of the change that PBEsol+U shows from that mesh to a converged one, since HSE06's electronic permittivity changed by about that share in our tests. Uncorrected, the mean electronic permittivity is 5.97.", "Of the 25.3 that the ions add to the mean permittivity, 4.63 comes from the vibration at 109 cm⁻¹ (kinetic energy 51% La, 30% Mo and 19% O), 3.55 from that at 227 cm⁻¹ (82% O and 17% Mo) and 3.00 from that at 135 cm⁻¹ (41% La, 33% Mo and 25% O). The lowest vibration that adds 0.1 or more is at 51 cm⁻¹ (46% Mo, 27% O and 27% La), and adds 2.23. The polar vibrations' mean frequency, weighted by what each adds and taken over inverse squares, is 121 cm⁻¹.", "The lowest optical vibration's kinetic energy is 46% Mo, 27% O and 27% La, and the highest one's 99% O.", "Where the gap without exact exchange is narrow or closed, as it is here, HSE06's electronic permittivity can be far off.", "Whether it has a gap depends on its magnetic state, since it is a metal in at least one other that was tried.", "The structure's symmetry forbids piezoelectricity.", "For comparison, the crystal was relaxed again and calculated wholly in PBEsol, with a U of 4.38 eV on Mo. Its volume there is 1.9% smaller. That gives a mean electronic permittivity of 6.33 and a static one of 30.7, with the lowest vibration at 49 cm⁻¹. That relaxation, and any run in PBEsol with phonons or Berry phases, count in this record's times, but not in its values.", "The remaining notes are on the crystal's structure and ground state.", "The crystal lies 67 meV per atom above another structure of this formula, one built by analogy with a form of Sm₂Mo₂O₇, in space group I4_1/a.", "A U works against bonds between atoms of Mo or W, and favours moments in their place: in our tests with r²SCAN, it removed the pairs of MoO₂'s measured structure, and took the real La₂Mo₂O₇ from 9 to 67 meV per atom above the hull. This crystal has such bonds, so its energy above the hull is probably too high. Here such atoms have moments and lie near enough to bond, so those moments, the structure and any gap may be false."]}, "run_times": {"this_property": ["r²SCAN+U finite-difference Γ-point phonons with their ground state (44 atoms, 48 k-points, spin-polarised): 2.3 h on 16 vCPUs (AMD EPYC).", "r²SCAN+U single point with Berry-phase polarisation (44 atoms, 90 k-points, spin-polarised): 4.9 min on 16 vCPUs (AMD EPYC).", "r²SCAN+U single point with Berry-phase polarisation, 33 runs (44 atoms, 90 k-points, spin-polarised): 7.0 to 10 min each on 32 vCPUs (AMD EPYC), summing to 4.8 h.", "HSE06 single point, 2 runs (44 atoms, 18 k-points, spin-polarised): 80 to 92 min each on 16 vCPUs (Intel Xeon).", "HSE06 DFPT permittivity and Born charges with their ground state (44 atoms, 18 k-points, spin-polarised): 2.8 h on 32 vCPUs (AMD EPYC).", "PBEsol+U single point, 2 runs (44 atoms, 16 k-points, spin-polarised): 78 to 93 s each on 4 vCPUs (AMD EPYC).", "PBEsol+U single point, 2 runs (44 atoms, 72 k-points, spin-polarised): 50 to 86 s each on 16 vCPUs.", "PBEsol+U search for the lowest filling of the orbitals (44 atoms, 4 k-points, spin-polarised, light settings): 3.8 min on 4 vCPUs (AMD EPYC).", "PBEsol+U single point with band energies, 6 runs (44 atoms, 72 k-points, spin-polarised): from 1.9 min (bands at 33 k-points) to 5.1 min (bands at 36 k-points) on 16 vCPUs, summing to 22 min.", "PBEsol+U DFPT permittivity and Born charges with their ground state (44 atoms, 18 k-points, spin-polarised): 13 min on 16 vCPUs (AMD EPYC).", "PBEsol+U DFPT permittivity and Born charges with their ground state (44 atoms, 48 k-points, 192-point k-mesh for the field's response in a reduced basis, spin-polarised): 14 min on 32 vCPUs (AMD EPYC).", "PBEsol+U relaxation (44 atoms, 16 k-points, spin-polarised, 7 steps): 3.7 min on 16 vCPUs (Intel Xeon).", "PBEsol+U DFPT Γ-point phonons, permittivity and Born charges with their ground state (44 atoms, 48 k-points, 192-point k-mesh for the field's response in a reduced basis, spin-polarised): 2.3 h on 32 vCPUs (Intel Xeon).", "Together these used 420 vCPU-hours."]}}